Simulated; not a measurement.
{"formula": "Cu2HgSiSe2S2", "space_group": "C2", "property": "surface energy and band edges", "of": {"face": "(0 0 1)", "terminations": ["half a plane of Hg, with Se at 0.73 Å beneath it as cut", "half a plane of Hg, with Se at 0.73 Å beneath it as cut"]}, "method": {"name": "r²SCAN on a slab, with HSE06 for the band edges that are marked so", "program": "dft", "known_error": "In our tests on ten faces, ionisation energies were on average 0.4 eV off in HSE06 and 0.8 in r²SCAN, and up to 1.1 and 1.7 too low (MgO), and seven faces' affinities 0.3 and 0.4 eV off on average, and up to 0.9 and 1.2; the surface energy is untested."}, "notes": ["The cut leaves half of one plane on each side, and a face that ends in a whole plane can have very different values.", "The cut breaks 6.0 Cu–Se (2.45 Å), 3.0 Hg–S (2.61 Å) and 3.0 Hg–Se (2.66 Å) bonds per nm², for the two new faces together.", "The slab's two sides end in the same planes, but their atoms may lie differently, so its energy and stress are their means, and any pair of numbers has one for each.", "The slab is bare and stoichiometric. A learned potential (PET-OMat) chose its cut and starting positions, from which r²SCAN relaxed it, with its middle held. A reconstruction may have been missed.", "The values leave out spin–orbit coupling.", "The remaining notes are on the crystal's structure and ground state.", "r²SCAN puts Cu's and Ag's filled d levels too high, so such a compound's gap is typically 0.6 to 1.1 eV too narrow, and can close."], "caution": "Some of these results are doubtful; see the notes after them.", "values": {"mean_surface_energy_J_per_m2": 0.39, "ionisation_energy_eV": [4.9, 4.9], "electron_affinity_eV": [4.45, 4.46], "ionisation_energy_hse06_eV": [5.42, 5.43], "electron_affinity_hse06_eV": [4.22, 4.22], "mean_tensile_surface_stress_averaged_over_directions_N_per_m": 0.1, "outer_atoms_move_out_from_slab_middle_A": [{"Hg": -1.0}, {"Hg": -0.97}]}, "structure": {"cell": {"a": 11.9, "b": 5.605, "c": 5.613, "beta": 117.3}, "sites": [["Cu", "4c", 0.2502, 0, 0.2799], ["Hg", "2a", 0, 0.506, 0], ["Si", "2b", 0, 0.0208, 0.5], ["Se", "4c", 0.1362, 0.79, 0.8533], ["S", "4c", 0.1277, 0.2273, 0.4072]], "relaxed_in": "r²SCAN", "starting_structure": "a calculated one from the Open Quantum Materials Database", "slab": {"atoms": 80, "thickness_A": 24.9, "surface_cell": {"a": 6.58, "b": 10.3, "gamma": 79.9}}}, "ground_state": {"method": "r²SCAN", "program": "dft", "energy_above_hull_meV_per_atom": 21, "magnetic_order": "none"}, "notes_on_the_results": {"notes": ["Relaxing moves Hg atoms by up to 1.1 Å, so the values are of a face that has rearranged, and may no longer end as it was cut.", "Another cut of this face, which the learned potential puts about as low or lower, wasn't calculated to the end or failed a check."]}, "run_times": {"this_property": ["The learned potential PET-OMat, first guess at the structure, which DFT may not use (8 atoms): 11 s on 4 vCPUs (AMD EPYC).", "The learned potential PET-OMat, screening and relaxations of candidate slabs, 3 runs (at most 128 atoms): from 58 s (1 face) to 5.6 min (15 faces) on 16 vCPUs, summing to 7.5 min.", "r²SCAN relaxation in a fixed cell (24 atoms, 16 k-points, cell with vacuum, 5 steps): 88 s on 4 vCPUs (Intel Xeon 6975P-C).", "r²SCAN relaxation in a fixed cell, 7 runs (cell with vacuum): from 33 s (32 atoms, 16 k-points, 5 steps) to 3.2 min (80 atoms, 12 k-points, 6 steps) on 16 vCPUs, summing to 13 min.", "r²SCAN single point, 8 runs: from 16 s (8 atoms, 175 k-points) to 2.0 min (16 atoms, 105 k-points) on 4 vCPUs, summing to 6.3 min.", "r²SCAN single point, 20 runs: from 15 s (32 atoms, 25 k-points, cell with vacuum) to 6.3 min (80 atoms, 54 k-points, cell with vacuum) on 16 vCPUs, summing to 34 min.", "r²SCAN single point (48 atoms, 15 k-points, cell with vacuum): 4 s on one H100 GPU.", "r²SCAN single point with band energies, 4 runs (cell with vacuum): from 59 s (32 atoms, 25 k-points, bands at 28 k-points) to 4.0 min (80 atoms, 15 k-points, bands at 17 k-points) on 16 vCPUs (AMD EPYC), summing to 11 min.", "r²SCAN single point with band energies (8 atoms, 5×5×5 k-mesh, bands at 1 k-point): 17 s on 4 vCPUs (AMD EPYC).", "HSE06 single point with band energies (8 atoms, 5×5×5 k-mesh, bands at 5 k-points): 44 s on 16 vCPUs (AMD EPYC).", "HSE06 single point, 3 runs (cell with vacuum): from 68 s (24 atoms, 9 k-points) to 2.9 min (48 atoms, 6 k-points) on 16 vCPUs (AMD EPYC), summing to 6.8 min.", "Together these used 20 vCPU-hours and 4 s of an H100.", "These runs were for 6 cuts of its faces together."]}}